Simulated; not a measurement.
{"formula": "AgIn5Se8", "space_group": "P-42m", "property": "Pockels effect", "method": {"name": "r²SCAN perturbation theory for χ⁽²⁾, the Raman tensors and the Born charges, and r²SCAN+rVV10 finite displacements for the vibrations at Γ, in a clamped cell at 0 K and at low optical frequency", "program": "The DFT code, with our own scripts for combining those by Veithen, Gonze and Ghosez's formula", "known_error": "In our tests on three crystals whose gaps in r²SCAN are under 1.5 eV, CdSe's r was 0.9 times the measured one, GaAs's 1.4 times, and CuCl's had the wrong sign."}, "notes": ["r is in Voigt's notation, with x, y and z along a, b and c. Symmetry gives the entries that aren't listed, and all change sign in the inverted crystal.", "Each largest value is over all polarisations of the light and directions of the field. The field's sense, which isn't given, is the one that makes r positive, and its parts' signs follow that.", "A field E changes the refractive index n by −n³rE/2.", "The remaining notes are on the crystal's structure and ground state.", "A real form can lie above another if it is made at high pressure or temperature. DFT can also misrank two forms, as r²SCAN puts rutile above anatase, and hcp Co above bcc.", "r²SCAN+rVV10 puts Cu's and Ag's filled d levels too high, so such a compound's gap is typically 0.6 to 1.1 eV too narrow, and can close."], "structure": {"cell": {"a": 5.799, "c": 11.761}, "sites": [["Ag", "1a", 0, 0, 0], ["In", "1b", 0.5, 0.5, 0.5], ["In", "4m", 0, 0.5, 0.2453], ["Se", "4n", 0.225, 0.225, 0.3883], ["Se", "4n", 0.2754, 0.2754, 0.8836]], "relaxed_in": "r²SCAN+rVV10", "starting_structure": "a measured one from the Crystallography Open Database"}, "values": {"largest_r_pm_per_V": 5.69, "largest_n3r_pm_per_V": 113, "largest_n3r_over_the_permittivity_along_the_field_pm_per_V": 10.2, "of_the_largest_r": {"light_polarised": "at θ = 54° from z and φ = 45° from x", "field": "at θ = 56° from z and φ = 45° from x", "electrons_part_pm_per_V": 4.32, "ions_part_pm_per_V": 1.37, "clamped_permittivity_along_the_field": 11.2, "vibrations_that_give_most": [{"frequency_cm-1": 138, "part_pm_per_V": 0.7, "kinetic_energy": "50% on Se, 39% on Ag and 10% on In"}, {"frequency_cm-1": 170, "part_pm_per_V": -0.49, "kinetic_energy": "67% on Se and 32% on In"}, {"frequency_cm-1": 33, "part_pm_per_V": 0.38, "kinetic_energy": "48% on Ag, 40% on Se and 13% on In"}]}, "of_the_largest_n3r_over_the_permittivity": {"light_polarised": "at θ = 58° from z and φ = 45° from x", "field": "at θ = 46° from z and φ = 45° from x", "refractive_index": 2.709, "r_pm_per_V": 5.63, "electrons_part_pm_per_V": 4.28, "ions_part_pm_per_V": 1.35, "clamped_permittivity_along_the_field": 11.0, "vibrations_that_give_most": [{"frequency_cm-1": 138, "part_pm_per_V": 0.57, "kinetic_energy": "50% on Se, 39% on Ag and 10% on In"}, {"frequency_cm-1": 170, "part_pm_per_V": -0.4, "kinetic_energy": "67% on Se and 32% on In"}]}, "r_pm_per_V": {"r41": 4.96, "r63": 4.85}, "electrons_parts_pm_per_V": {"r41": 3.75, "r63": 3.72}, "ions_parts_pm_per_V": {"r41": 1.21, "r63": 1.13}, "refractive_indices_for_light_polarised": {"across c": 2.712, "along c": 2.701}}, "ground_state": {"method": "r²SCAN+rVV10", "program": "dft", "energy_above_hull_meV_per_atom": 6, "magnetic_order": "none"}, "notes_on_the_results": {"notes": ["The electrons' response keeps r²SCAN's own gap, which is about 0.7 eV on its k-mesh, though a mesh can miss the band edges. The cell is clamped, as above its acoustic resonances, so the part that a piezoelectric strain adds is left out.", "The product n³r is largest for about the same light and field as r.", "The remaining notes are on the crystal's structure and ground state.", "The crystal lies 6 meV per atom above another structure of this formula, one built by analogy with a form of AgIn₅S₈, in space group F-43m."]}, "run_times": {"this_property": ["r²SCAN DFPT Raman tensors and χ⁽²⁾ with their ground state (14 atoms, 32 k-points, 405-point k-mesh for the density and further k-points of its own for the field's response): 36 min on 16 vCPUs (Intel Xeon).", "r²SCAN+rVV10 finite-difference Γ-point phonons with their ground state (14 atoms, 100 k-points): 3.8 min on 16 vCPUs (AMD EPYC).", "r²SCAN DFPT permittivity and Born charges with their ground state (14 atoms, 100 k-points, 405-point k-mesh for the density and further k-points of its own for the field's response): 3.0 min on 16 vCPUs (AMD EPYC).", "Together these used 11 vCPU-hours."]}}